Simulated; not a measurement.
{"formula": "Rb2Ni3NpS6", "space_group": "Fmmm", "property": "magnetic ground state among collinear orders", "method": {"name": "r²SCAN", "program": "dft", "known_error": "On compounds of Ce, Yb and the actinides in our tests, it told rightly whether a magnet has a net moment or is an antiferromagnet in 29 of 41, and gave moments to 30 of 43 that have no magnetic order."}, "notes": ["The moments are spins alone, and a site's is that within a sphere whose radius is about 0.4 of its atom's shortest bond.", "The values with spin–orbit coupling rest on a further run, with no atom moved and the spins started along c. All the others leave it out. A small change in an actinide's spin doesn't show that the coupling matters little.", "A partly filled 5f shell has several states in r²SCAN, and a calculation can end in one that is up to 0.1 eV per atom above the lowest, with another gap and another ranking of the magnetic orders.", "The moments on neptunium are the spins alone, without the orbital moment, which opposes the spin and is usually as large or larger. The real moments on neptunium, and their order, may be quite different, or they may vanish.", "r²SCAN puts the filled 5f levels of neptunium too high and the empty ones too low, so the real gap may be much wider than r²SCAN's."], "caution": "Some of these results are doubtful; see the notes after them.", "structure": {"cell": {"a": 9.477, "b": 14.446, "c": 16.547}, "sites": [["Rb", "8f", 0.25, 0.25, 0.25], ["Rb", "8h", 0, 0.2077, 0], ["Ni", "8g", 0.3133, 0, 0], ["Ni", "16n", 0.1562, 0, 0.1517], ["Np", "8i", 0, 0, 0.3317], ["S", "16m", 0, 0.1033, 0.1924], ["S", "32p", 0.2022, 0.104, 0.4033]], "relaxed_in": "r²SCAN", "starting_structure": "a guess, made by putting other elements into another crystal's structure, and relaxing or resizing it with learned potentials"}, "values": {"magnetic_order": "ferromagnetic", "kind_of_order_is_decided_in_this_method": false, "net_moment_μB_per_formula_unit": 3.0, "magnetisation_T": 0.12, "site_moments_μB": {"Np": 2.93}, "with_spin_orbit": {"sizes_of_spin_moments_μB": {"Np": 2.76}, "net_spin_moment_μB_per_formula_unit": 2.87}, "without_it_on_the_same_k_points": {"sizes_of_spin_moments_μB": {"Np": 2.93}, "net_spin_moment_μB_per_formula_unit": 3.0}, "list_of_orders_from_another_structure_or_filling": [{"order": "spins opposed in none of the Np–Np pairs at 5.39 Å, half at 5.54 Å and half at 7.77 Å", "energy_meV_per_magnetic_atom": -31}, {"order": "spins opposed in all of the Np–Np pairs at 5.39 Å, half at 5.54 Å and half at 7.77 Å", "energy_meV_per_magnetic_atom": -27}, {"order": "spins opposed in all of the Np–Np pairs at 5.39 Å, all at 5.54 Å and none at 7.77 Å", "energy_meV_per_magnetic_atom": -21}, {"order": "spins opposed in all of the Np–Np pairs at 5.39 Å, all at 5.54 Å and all at 7.77 Å", "energy_meV_per_magnetic_atom": -21}, {"order": "parallel spins", "energy_meV_per_magnetic_atom": 0}]}, "ground_state": {"method": "r²SCAN", "program": "dft", "energy_above_hull_meV_per_atom": 6}, "notes_on_the_results": {"notes": ["By their coarse meshes of k-points, the list's energies can be several meV off.", "The magnetic order is undecided, since an order that lay near or below parallel spins in rougher runs has no final run on this structure. The values are for the lowest that has one.", "This is the lowest state found from 11 collinear starts. The list's distances and energies, per Np, are from rougher runs with fewer k-points, on the structure to which parallel spins first relaxed. With the two compared states relaxed and with the full k-points, the best other state lies 6.2 meV per Np higher. The list leaves out further states, from −1.6 up.", "Parallel spins gain 75 meV per Np by a distortion that changes the crystal's symmetry, to which an opposed order led. Much of that gain may come from another filling of the f orbitals, and not from the atoms' moves.", "A distortion to a lower symmetry shifts atoms by up to 0.04 Å, which is averaged out in the structure that is given.", "Another order, which lay 27 meV per Np below parallel spins in the rougher runs, has no final run on this state's structure. So their lead may be smaller.", "The list is from before parallel spins gained 75 meV per Np, so its differences hold much of that gain, and aren't couplings of the spins."]}}